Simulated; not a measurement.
{"material": "amorphous Ca₀.₇Si₀.₃O₁.₃ on Ga₂AsP", "family": "amorphous insulators on silicon, germanium and other cubic channels", "design": {"channel": "Ga2AsP", "host": "Ca", "guest": "Si", "share": 0.3, "nitrogen": 0}, "what": "one cell of amorphous Ca₀.₇Si₀.₃O₁.₃", "formula": "Ca35O65Si15", "method": "Quenched from the melt with the learned potential PET-MAD, which also gave the vibrations, and relaxed with its cell in r²SCAN (our DFT code). The gap with vibrations is from one snapshot, so its difference from the gap at rest is noisy. A gap is at Γ. It passes over one filled level for every 20 anions, and up to as many empty ones that are spread over fewer than ten atoms. Our DFT code is version 0.2.0, and VASP is version 6.6.1, in our patched build r10. PET-MAD gives forces in two ways, as the gradient of its energy and by a quicker direct prediction, which needn't agree with it. This cell was quenched with the gradient, and the glasses in the method's own check against measurements with the direct forces. The optical permittivity is from r²SCAN in VASP.", "check_against_measurements": {"summary": "This method failed its check, against internal photoemission from one group on 12 channels and photoemission from seven groups on silicon. Between channels, a change in the insulator's conduction edge over the channel's valence edge was 0.68 eV off (root mean square), where 0.5 was allowed and predicting no change gives 0.70. A change of insulator was 0.69 eV off for electrons, against 0.64, and 0.87 for holes, against 0.92. Without silica, both were about twice as far off as predicting no change. Against internal photoemission, the conduction edges of insulators other than silica lay 0.5 eV too low on silicon, on average, and 0.5 eV too high on germanium. Barriers for holes were 0.7 eV too high on average, and Al₂O₃'s and HfO₂'s on silicon 0.9 to 2.3 eV too high. Nine of the alloy channels weren't compared, SiGe among them. The channel's gap, which the barrier for electrons subtracts, is unchecked, as are the density, the permittivity and the bonds.", "properties": {}}, "caveats": ["By our own rule, a cell is partly crystallised if its cations' strongest Bragg peak is over half a perfect crystal's. Glassy ones have 0.15 to 0.4 of it, and some lie between.", "The hybrid's gaps of these glasses can miss those of real films by about 2 eV either way. Silica's is 9.9 eV against a measured 8.9 (Afanas'ev and Stesmans, 2000)."], "quench_ps": 14.1, "partly_crystallised": false, "density_g_cm3": 2.783, "optical_permittivity_zz": 2.794, "gap_ev": {"r2scan": 3.785, "hse06": 4.754, "dielectric_dependent_pbe0": 6.433, "dielectric_dependent_pbe0_with_vibrations": 6.422}, "cations": {"Ca": {"anions_around": 5.686, "median_bond_angstrom": 2.373}, "Si": {"anions_around": 4.0, "median_bond_angstrom": 1.635}}, "largest_force_left_ev_angstrom": 0.024, "structure_from_learned_potential": {"lattice_angstrom": [[11.968, 0.0, 0.0], [0.0, 11.968, 0.0], [0.0, 0.0, 11.968]], "sites_fractional": [["O", 0.8819, 0.8444, 0.3789], ["O", 0.0982, 0.1196, 0.6831], ["Si", 0.7648, 0.6098, 0.4006], ["O", 0.751, 0.2844, 0.7068], ["Ca", 0.5019, 0.2773, 0.9239], ["Ca", 0.288, 0.1637, 0.7417], ["Ca", 0.8221, 0.4845, 0.1897], ["Ca", 0.4541, 0.1492, 0.2184], ["O", 0.1543, 0.4078, 0.3854], ["Si", 0.035, 0.1007, 0.803], ["O", 0.1033, 0.6727, 0.2275], ["Ca", 0.331, 0.7758, 0.7978], ["Si", 0.3445, 0.0588, 0.4651], ["O", 0.028, 0.145, 0.1652], ["Ca", 0.8828, 0.2236, 0.2633], ["Ca", 0.7084, 0.0398, 0.1136], ["Ca", 0.5597, 0.6411, 0.2181], ["O", 0.2333, 0.3193, 0.6557], ["O", 0.6256, 0.512, 0.6428], ["Ca", 0.8031, 0.8909, 0.8548], ["O", 0.7138, 0.1808, 0.5083], ["Ca", 0.4997, 0.6598, 0.5164], ["O", 0.9561, 0.2109, 0.819], ["Ca", 0.0699, 0.7638, 0.0611], ["O", 0.6564, 0.0218, 0.7265], ["O", 0.8063, 0.2139, 0.0357], ["Ca", 0.2313, 0.9891, 0.0121], ["Si", 0.5148, 0.4353, 0.632], ["O", 0.4029, 0.5051, 0.597], ["O", 0.5877, 0.195, 0.0823], ["O", 0.4094, 0.0175, 0.3546], ["O", 0.4922, 0.124, 0.8248], ["O", 0.9328, 0.9955, 0.5309], ["Ca", 0.5196, 0.9159, 0.6226], ["O", 0.8698, 0.7768, 0.0075], ["O", 0.7342, 0.6271, 0.0964], ["O", 0.3737, 0.597, 0.8555], ["O", 0.8465, 0.8028, 0.7008], ["O", 0.8661, 0.575, 0.914], ["Ca", 0.5994, 0.3427, 0.3476], ["Ca", 0.0154, 0.2444, 0.0059], ["Ca", 0.8169, 0.3381, 0.8666], ["Si", 0.6939, 0.2816, 0.0768], ["Si", 0.2854, 0.278, 0.0333], ["O", 0.1038, 0.9373, 0.1303], ["O", 0.2642, 0.1642, 0.4324], ["O", 0.7267, 0.3251, 0.2014], ["O", 0.6116, 0.7615, 0.6179], ["Ca", 0.5753, 0.2003, 0.6518], ["O", 0.5164, 0.4622, 0.2286], ["Ca", 0.0084, 0.6963, 0.3872], ["Ca", 0.0066, 0.8734, 0.6677], ["Si", 0.0264, 0.3656, 0.4088], ["O", 0.4164, 0.0873, 0.5779], ["O", 0.4843, 0.904, 0.823], ["O", 0.6179, 0.1368, 0.3114], ["O", 0.2447, 0.8074, 0.9697], ["O", 0.4805, 0.666, 0.0541], ["Ca", 0.7581, 0.8217, 0.53], ["Ca", 0.7335, 0.6562, 0.7055], ["O", 0.4393, 0.7183, 0.3414], ["Si", 0.9876, 0.5087, 0.945], ["O", 0.4913, 0.3682, 0.7507], ["Ca", 0.5575, 0.8218, 0.001], ["O", 0.3098, 0.1549, 0.0898], ["O", 0.1731, 0.7551, 0.474], ["O", 0.0268, 0.2285, 0.3975], ["O", 0.7171, 0.4826, 0.3878], ["Ca", 0.7988, 0.7935, 0.2063], ["O", 0.9479, 0.997, 0.7952], ["O", 0.0234, 0.0037, 0.3276], ["O", 0.3909, 0.3634, 0.0722], ["Ca", 0.0524, 0.3303, 0.6865], ["Ca", 0.2673, 0.6713, 0.3227], ["O", 0.9587, 0.4006, 0.294], ["O", 0.3749, 0.7942, 0.5839], ["Ca", 0.82, 0.1162, 0.6659], ["O", 0.6436, 0.9695, 0.4671], ["O", 0.949, 0.4261, 0.0482], ["O", 0.2991, 0.5193, 0.199], ["Si", 0.2473, 0.8314, 0.5588], ["Ca", 0.3118, 0.4466, 0.7687], ["Ca", 0.1035, 0.4888, 0.179], ["Si", 0.6875, 0.0868, 0.4153], ["Ca", 0.3129, 0.3504, 0.4886], ["Ca", 0.7727, 0.4046, 0.5602], ["Ca", 0.183, 0.2291, 0.2673], ["O", 0.813, 0.0599, 0.356], ["O", 0.8833, 0.9722, 0.157], ["O", 0.6696, 0.7058, 0.3771], ["Si", 0.7904, 0.6699, 0.9811], ["Ca", 0.5354, 0.8758, 0.3324], ["O", 0.1885, 0.8407, 0.6811], ["O", 0.8225, 0.6275, 0.5222], ["Ca", 0.3004, 0.6334, 0.0224], ["O", 0.3699, 0.315, 0.2858], ["O", 0.5292, 0.3429, 0.531], ["O", 0.8575, 0.6293, 0.3014], ["O", 0.2499, 0.9614, 0.5036], ["O", 0.1289, 0.0974, 0.8997], ["Ca", 0.5464, 0.558, 0.9263], ["Si", 0.9107, 0.9729, 0.3988], ["O", 0.6486, 0.986, 0.9415], ["O", 0.9677, 0.3963, 0.5272], ["O", 0.3013, 0.2827, 0.8991], ["Si", 0.0086, 0.0114, 0.1859], ["O", 0.0891, 0.5848, 0.9907], ["O", 0.6613, 0.3772, 0.9826], ["Ca", 0.1016, 0.0921, 0.4986], ["Si", 0.5691, 0.0122, 0.8339], ["Si", 0.3924, 0.421, 0.2011], ["O", 0.6287, 0.8744, 0.1696], ["O", 0.0086, 0.435, 0.8347], ["O", 0.6887, 0.7038, 0.8947], ["O", 0.1717, 0.3248, 0.0885]]}, "structure_after_r2scan": {"lattice_angstrom": [[11.92, 0.022, -0.067], [0.022, 12.171, 0.26], [-0.067, 0.26, 11.787]], "sites_fractional": [["O", 0.8882, 0.8455, 0.3813], ["O", 0.1036, 0.115, 0.6893], ["Si", 0.7692, 0.6147, 0.3991], ["O", 0.7456, 0.2865, 0.7015], ["Ca", 0.5009, 0.2783, 0.9198], ["Ca", 0.2924, 0.1686, 0.7401], ["Ca", 0.8198, 0.4872, 0.1949], ["Ca", 0.4541, 0.1463, 0.2214], ["O", 0.1543, 0.4036, 0.3811], ["Si", 0.0332, 0.1009, 0.8075], ["O", 0.1139, 0.6696, 0.2209], ["Ca", 0.3327, 0.7757, 0.799], ["Si", 0.3449, 0.054, 0.4663], ["O", 0.0289, 0.1432, 0.1617], ["Ca", 0.8848, 0.223, 0.2598], ["Ca", 0.7086, 0.0439, 0.1145], ["Ca", 0.5624, 0.6357, 0.2294], ["O", 0.2326, 0.3228, 0.6527], ["O", 0.6205, 0.5134, 0.6402], ["Ca", 0.7948, 0.8912, 0.8525], ["O", 0.7146, 0.1732, 0.5082], ["Ca", 0.4989, 0.6602, 0.5319], ["O", 0.9544, 0.2115, 0.8121], ["Ca", 0.0683, 0.7665, 0.0559], ["O", 0.6556, 0.0245, 0.7277], ["O", 0.8061, 0.2193, 0.0348], ["Ca", 0.2329, 0.988, 0.0157], ["Si", 0.5144, 0.4326, 0.6254], ["O", 0.4003, 0.5011, 0.5876], ["O", 0.5881, 0.1993, 0.0821], ["O", 0.4127, 0.0115, 0.3591], ["O", 0.4905, 0.1265, 0.825], ["O", 0.9352, 0.9922, 0.534], ["Ca", 0.5257, 0.9161, 0.6241], ["O", 0.8659, 0.7757, 0.0118], ["O", 0.7257, 0.6265, 0.0989], ["O", 0.3764, 0.5932, 0.8617], ["O", 0.8485, 0.7985, 0.7066], ["O", 0.8569, 0.5814, 0.9134], ["Ca", 0.5991, 0.342, 0.3404], ["Ca", 0.0126, 0.25, 0.0022], ["Ca", 0.8115, 0.3382, 0.8604], ["Si", 0.6936, 0.2853, 0.0759], ["Si", 0.2822, 0.2778, 0.0302], ["O", 0.103, 0.9345, 0.1326], ["O", 0.2657, 0.1594, 0.4287], ["O", 0.729, 0.3264, 0.2006], ["O", 0.6162, 0.7623, 0.6223], ["Ca", 0.5749, 0.1997, 0.6468], ["O", 0.522, 0.4605, 0.2057], ["Ca", 0.0216, 0.7067, 0.3777], ["Ca", 0.0077, 0.8747, 0.6814], ["Si", 0.0264, 0.3609, 0.4071], ["O", 0.4173, 0.0843, 0.5793], ["O", 0.4824, 0.9091, 0.8248], ["O", 0.6192, 0.1386, 0.3103], ["O", 0.2414, 0.8107, 0.9662], ["O", 0.4722, 0.6764, 0.0673], ["Ca", 0.764, 0.8178, 0.532], ["Ca", 0.7344, 0.6517, 0.7147], ["O", 0.445, 0.7086, 0.3509], ["Si", 0.9786, 0.5124, 0.9439], ["O", 0.4863, 0.3591, 0.7414], ["Ca", 0.5536, 0.826, 0.0061], ["O", 0.3069, 0.1567, 0.0926], ["O", 0.1883, 0.7506, 0.4648], ["O", 0.0283, 0.2263, 0.3982], ["O", 0.7106, 0.4951, 0.3764], ["Ca", 0.7967, 0.798, 0.2095], ["O", 0.9446, 0.9997, 0.8009], ["O", 0.0271, 0.0044, 0.3289], ["O", 0.3881, 0.3622, 0.0646], ["Ca", 0.0528, 0.3351, 0.6888], ["Ca", 0.2761, 0.656, 0.3242], ["O", 0.9568, 0.3967, 0.2909], ["O", 0.3795, 0.7965, 0.5902], ["Ca", 0.8215, 0.1226, 0.667], ["O", 0.6476, 0.9654, 0.4665], ["O", 0.9455, 0.4306, 0.0522], ["O", 0.301, 0.5125, 0.1953], ["Si", 0.2502, 0.8263, 0.5563], ["Ca", 0.3148, 0.4499, 0.7642], ["Ca", 0.1023, 0.4879, 0.1773], ["Si", 0.6899, 0.0836, 0.4148], ["Ca", 0.3135, 0.3472, 0.483], ["Ca", 0.7704, 0.4143, 0.557], ["Ca", 0.1806, 0.2256, 0.2641], ["O", 0.8151, 0.0589, 0.3544], ["O", 0.8838, 0.9724, 0.1563], ["O", 0.6817, 0.7167, 0.3703], ["Si", 0.7848, 0.6734, 0.9837], ["Ca", 0.5375, 0.8686, 0.3368], ["O", 0.1849, 0.8233, 0.6765], ["O", 0.8165, 0.6185, 0.5283], ["Ca", 0.295, 0.6363, 0.0251], ["O", 0.3815, 0.314, 0.2853], ["O", 0.5348, 0.3468, 0.5237], ["O", 0.8679, 0.6313, 0.3041], ["O", 0.2491, 0.9585, 0.5062], ["O", 0.1212, 0.0997, 0.9119], ["Ca", 0.5459, 0.5587, 0.9578], ["Si", 0.9141, 0.9722, 0.4002], ["O", 0.6465, 0.9883, 0.9453], ["O", 0.9662, 0.3906, 0.5247], ["O", 0.2967, 0.2824, 0.8942], ["Si", 0.0097, 0.0111, 0.1845], ["O", 0.0812, 0.5888, 0.9837], ["O", 0.6588, 0.3807, 0.978], ["Ca", 0.1028, 0.0894, 0.5029], ["Si", 0.5665, 0.0156, 0.8351], ["Si", 0.3959, 0.4174, 0.1925], ["O", 0.627, 0.8811, 0.1721], ["O", 0.9942, 0.4365, 0.8355], ["O", 0.6816, 0.712, 0.8978], ["O", 0.1698, 0.326, 0.0855]]}, "run_times": ["r²SCAN and HSE06 on the channel's crystal in our DFT code (8 atoms): 49 s on 16 vCPUs (AMD EPYC).", "melt and quench of the insulator on the channel with PET-MAD, 10 runs (238 atoms): 510 to 1,295 s each on 16 vCPUs (AMD EPYC, Intel Xeon).", "r²SCAN relaxation of the stack in our DFT code, 10 runs (238 atoms): 265 to 829 s each on 16 vCPUs (AMD EPYC, Intel Xeon).", "melt, quench and vibrations of the glass with PET-MAD, on its energy's gradient, 6 runs (115 atoms): 4,352 to 6,070 s each on 4 vCPUs (AMD EPYC).", "r²SCAN relaxation of the glass in our DFT code, 6 runs (115 atoms): 104 to 885 s each on 16 vCPUs (AMD EPYC, Intel Xeon).", "levels of the glass in our DFT code, once with HSE06 and twice with dielectric-dependent PBE0, 6 runs (115 atoms): 193 to 770 s each on 16 vCPUs (AMD EPYC, Intel Xeon)."]}